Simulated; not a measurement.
{"formula": "Cu6Zn", "space_group": "R-3", "property": "relaxed structure and formation energy", "method": {"name": "r²SCAN", "program": "dft", "known_error": "On alloys and other crystals with few anions or none in our tests, it missed measured formation enthalpies by 0.05 eV per atom and volumes by 1.5% on average. Its competing phases and elements may have used any of our builds. Put on one zero, their energies agreed within 0.13 meV per atom in nine of ten, but about one magnetic run in fifty ended in another state."}, "notes": ["A learned potential took the relaxation's first steps, and DFT finished it. No distortion of lower symmetry was looked for, except any that an order of spins or orbitals brings, so the crystal may be unstable against one.", "The hull is built from a list of measured and predicted phases of these elements, in the same method. Most of those were relaxed by a learned potential and then loosely by DFT, which in a few left the potential's cell as it was.", "In our tests the cohesive energies of 22 transition metals missed by 0.4 eV per atom on average, and a compound carries its elements' errors in proportion.", "The states at the Fermi level are averaged over about 0.1 eV.", "The formation energy is relative to fcc Cu and hcp Zn."], "caution": "Some of these results are doubtful; see the notes after them.", "structure": {"cell": {"a": 6.741, "c": 6.248}, "sites": [["Cu", "18f", 0.0465, 0.2375, 0.665], ["Zn", "3a", 0, 0, 0]], "relaxed_in": "r²SCAN", "before_relaxation": {"source": "a guess, made by putting other elements into another crystal's structure, and relaxing or resizing it with learned potentials", "space_group": "R-3", "cell": {"a": 6.749, "c": 6.251}, "sites": [["Cu", "18f", 0.0466, 0.2378, 0.6648], ["Zn", "3a", 0, 0, 0]]}}, "values": {"formation_energy_eV_per_atom": -0.041, "energy_above_hull_meV_per_atom": 3, "cohesive_energy_eV_per_atom": 3.59, "band_gap_eV": 0.0, "states_at_fermi_level_per_eV_per_atom": 0.29, "unenhanced_sommerfeld_coefficient_mJ_per_K2_per_mol_of_atoms": 0.69, "density_g_per_cm3": 9.05, "volume_Å3_per_atom": 11.71, "magnetic_order": "none", "dimensions_of_bonding": 3, "is_polar": false, "nearest_neighbours_Å": {"Cu–Cu": 2.53, "Cu–Zn": 2.55}, "neighbours": {"Cu": "10 Cu (3 at 2.53, 6 at 2.55 and 1 at 2.57 Å) and 2 Zn at 2.55 and 2.56 Å [cuboctahedron]", "Zn": "12 Cu (6 at 2.55 and 6 at 2.56 Å) [cuboctahedron]"}, "lowest_mixture_of_other_formulas": [{"formula": "Cu3Zn", "space_group": "Pm-3m", "share_of_atoms": 0.571, "formation_energy_eV_per_atom": -0.076, "structure_is_by_analogy": true}, {"formula": "Cu", "share_of_atoms": 0.429}], "energy_above_that_mixture_meV_per_atom": 3}, "notes_on_the_results": {"notes": ["Learned potentials relaxed some other structures of this formula and put them higher, and DFT didn't calculate them, so one may still be lower.", "The relaxed crystal is itself among the listed phases, one built by analogy with a form of LiCu₆.", "No lower state came from starting with parallel spins."]}, "run_times": {"relaxation_and_ground_state": ["The learned potential PET-MAD, first guess at the structure, which DFT may not use (7 atoms): 8 s on 4 vCPUs (AMD EPYC).", "r²SCAN single point, 5 runs (7 atoms): from 7 s (5×5×5 k-mesh, spin-polarised) to 21 s (11×11×11 k-mesh) on 4 vCPUs (Intel Xeon), summing to 61 s.", "r²SCAN relaxation, 2 runs (7 atoms, 5 steps): 8 s (540 k-points) and 15 s (11×11×11 k-mesh) on 16 vCPUs (AMD EPYC).", "r²SCAN single point with band energies (7 atoms, 540 k-points, bands at 438 k-points): 10 s on 16 vCPUs (AMD EPYC).", "Together these used 13 vCPU-minutes."]}}